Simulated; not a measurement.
{"material": "amorphous ScTaO₄ on 4H-SiC", "family": "amorphous insulators on GaN and silicon carbide", "design": {"channel": "4H-SiC", "host": "Sc", "guest": "Ta", "share": 0.5, "nitrogen": 0}, "what": "one periodic stack of amorphous ScTaO₄ and 4H-SiC(0001), with two interfaces", "formula": "Sc16Ta16C120H24O76Si120", "method": "Quenched from the melt with the learned potential PET-MAD, and partly relaxed in r²SCAN with the channel's inner planes held. The barriers use this stack's line-up, HSE06 edges for the channel, and dielectric-dependent PBE0 edges for the vibrating glass. The channel is two mirrored halves, whose backs are capped with hydrogen and face each other across a gap.", "check_against_measurements": {"summary": "Barriers for holes were compared with 18 photoemission values from three groups, mostly of simple oxides on GaN. A change of insulator within one group's values was 0.63 eV off, against 1.03 eV for predicting no change, but among the metal oxides alone it was hardly better than predicting no change. Barriers for electrons failed the same check (1.6 eV off, no better than no change), and oxynitrides, the interface's own dipole and the other properties are unchecked.", "properties": {"barrier for holes": {"bar": "missed, with an error in a change of 0.63 eV, where 0.5 was allowed and predicting no change gives 1.03", "least_change_taken_as_resolved": "0.65 eV"}}, "failed": {"barrier for electrons": "an error in a change of 1.63 eV, against a bar of 0.50 and 1.60 for predicting no change"}}, "known_limit": "Against 12 measured cases on GaN and SiC, ten of this method's conduction edges were within about 0.8 eV, as often high as low. MgO's was about 3 eV too low, and that of an oxide of Al and Ti 1.5 eV too high. So a change in the barrier for electrons between insulators was no better than predicting none.", "caveats": ["By our own rule, a cell is partly crystallised if its cations' strongest Bragg peak is over half a perfect crystal's. Glassy ones have 0.15 to 0.4 of it, and some lie between.", "The hybrid's gaps of these glasses can miss those of real films by about 2 eV either way. Silica's is 9.9 eV against a measured 8.9 (Afanas'ev and Stesmans, 2000), and MgO's barriers on GaN are 2.3 eV for holes and 0.1 for electrons, against a measured 1.2 and 2.8 (Supardan and colleagues, 2019)."], "quench_ps": 13.8, "partly_crystallised": false, "strongest_bragg_peak_of_the_cations": 0.175, "barriers_ev": {"electrons": 0.789, "holes": 1.819}, "r2scan_gap_at_one_k_point_ev": 2.497, "largest_force_left_ev_angstrom": 0.036, "structure_from_learned_potential": {"lattice_angstrom": [[9.228, 5.328, 0.0], [-9.228, 5.328, 0.0], [0.0, 0.0, 45.165]], "sites_fractional": [["Si", 0.003, 0.5031, 0.6066], ["Si", 0.1666, 0.8339, 0.6063], ["Si", 0.0047, 0.0026, 0.6063], ["Si", 0.1643, 0.3358, 0.6069], ["Si", 0.3347, 0.6715, 0.606], ["Si", 0.3371, 0.1736, 0.6063], ["Si", 0.5023, 0.5019, 0.6077], ["Si", 0.6653, 0.8347, 0.6072], ["Si", 0.5018, 0.0043, 0.6065], ["Si", 0.6663, 0.335, 0.6058], ["Si", 0.8351, 0.6729, 0.6072], ["Si", 0.8347, 0.1729, 0.6068], ["C", 0.1677, 0.6692, 0.5923], ["C", 0.333, 0.0029, 0.5936], ["C", 0.1682, 0.1706, 0.5929], ["C", 0.3346, 0.5024, 0.5942], ["C", 0.5014, 0.8364, 0.5925], ["C", 0.5016, 0.3376, 0.592], ["C", 0.6672, 0.6692, 0.5934], ["C", 0.8349, 0.0026, 0.5946], ["C", 0.6682, 0.1696, 0.5924], ["C", 0.8354, 0.5045, 0.594], ["C", 0.0015, 0.8357, 0.5925], ["C", 0.0006, 0.3367, 0.5923], ["Si", 0.1667, 0.667, 0.5507], ["Si", 0.3331, 0.0004, 0.5512], ["Si", 0.1668, 0.1674, 0.551], ["Si", 0.3336, 0.5003, 0.5515], ["Si", 0.5003, 0.8337, 0.5509], ["Si", 0.5001, 0.3342, 0.5507], ["Si", 0.6665, 0.6668, 0.5513], ["Si", 0.8334, 0.0004, 0.5515], ["Si", 0.667, 0.1671, 0.5509], ["Si", 0.8337, 0.5009, 0.5514], ["Si", 0.0002, 0.8336, 0.5508], ["Si", 1.0, 0.3339, 0.5508], ["C", 0.1667, 0.5, 0.5372], ["C", 0.3333, 0.8333, 0.5372], ["C", 0.1667, 1.0, 0.5372], ["C", 0.3333, 0.3333, 0.5372], ["C", 0.5, 0.6667, 0.5372], ["C", 0.5, 0.1667, 0.5372], ["C", 0.6667, 0.5, 0.5372], ["C", 0.8333, 0.8333, 0.5372], ["C", 0.6667, 1.0, 0.5372], ["C", 0.8333, 0.3333, 0.5372], ["C", 0.0, 0.6667, 0.5372], ["C", 0.0, 0.1667, 0.5372], ["Si", 0.1667, 0.5, 0.4953], ["Si", 0.3333, 0.8333, 0.4953], ["Si", 0.1667, 1.0, 0.4953], ["Si", 0.3333, 0.3333, 0.4953], ["Si", 0.5, 0.6667, 0.4953], ["Si", 0.5, 0.1667, 0.4953], ["Si", 0.6667, 0.5, 0.4953], ["Si", 0.8333, 0.8333, 0.4953], ["Si", 0.6667, 1.0, 0.4953], ["Si", 0.8333, 0.3333, 0.4953], ["Si", 0.0, 0.6667, 0.4953], ["Si", 0.0, 0.1667, 0.4953], ["C", 0.1667, 0.6667, 0.4813], ["C", 0.3333, 0.0, 0.4813], ["C", 0.1667, 0.1667, 0.4813], ["C", 0.3333, 0.5, 0.4813], ["C", 0.5, 0.8333, 0.4813], ["C", 0.5, 0.3333, 0.4813], ["C", 0.6667, 0.6667, 0.4813], ["C", 0.8333, 0.0, 0.4813], ["C", 0.6667, 0.1667, 0.4813], ["C", 0.8333, 0.5, 0.4813], ["C", 0.0, 0.8333, 0.4813], ["C", 0.0, 0.3333, 0.4813], ["Si", 0.1667, 0.6667, 0.4395], ["Si", 0.3333, 0.0, 0.4395], ["Si", 0.1667, 0.1667, 0.4395], ["Si", 0.3333, 0.5, 0.4395], ["Si", 0.5, 0.8333, 0.4395], ["Si", 0.5, 0.3333, 0.4395], ["Si", 0.6667, 0.6667, 0.4395], ["Si", 0.8333, 0.0, 0.4395], ["Si", 0.6667, 0.1667, 0.4395], ["Si", 0.8333, 0.5, 0.4395], ["Si", 0.0, 0.8333, 0.4395], ["Si", 0.0, 0.3333, 0.4395], ["C", 1.0, 0.5, 0.4257], ["C", 0.1667, 0.8333, 0.4257], ["C", 0.0, 0.0, 0.4257], ["C", 0.1667, 0.3333, 0.4257], ["C", 0.3333, 0.6667, 0.4257], ["C", 0.3333, 0.1667, 0.4257], ["C", 0.5, 0.5, 0.4257], ["C", 0.6667, 0.8333, 0.4257], ["C", 0.5, 1.0, 0.4257], ["C", 0.6667, 0.3333, 0.4257], ["C", 0.8333, 0.6667, 0.4257], ["C", 0.8333, 0.1667, 0.4257], ["Si", 1.0, 0.5, 0.3838], ["Si", 0.1667, 0.8333, 0.3838], ["Si", 0.0, 0.0, 0.3838], ["Si", 0.1667, 0.3333, 0.3838], ["Si", 0.3333, 0.6667, 0.3838], ["Si", 0.3333, 0.1667, 0.3838], ["Si", 0.5, 0.5, 0.3838], ["Si", 0.6667, 0.8333, 0.3838], ["Si", 0.5, 1.0, 0.3838], ["Si", 0.6667, 0.3333, 0.3838], ["Si", 0.8333, 0.6667, 0.3838], ["Si", 0.8333, 0.1667, 0.3838], ["C", 0.1667, 0.6667, 0.3698], ["C", 0.3333, 0.0, 0.3698], ["C", 0.1667, 0.1667, 0.3698], ["C", 0.3333, 0.5, 0.3698], ["C", 0.5, 0.8333, 0.3698], ["C", 0.5, 0.3333, 0.3698], ["C", 0.6667, 0.6667, 0.3698], ["C", 0.8333, 0.0, 0.3698], ["C", 0.6667, 0.1667, 0.3698], ["C", 0.8333, 0.5, 0.3698], ["C", 0.0, 0.8333, 0.3698], ["C", 0.0, 0.3333, 0.3698], ["H", 0.1667, 0.6667, 0.3461], ["H", 0.3333, 0.0, 0.3461], ["H", 0.1667, 0.1667, 0.3461], ["H", 0.3333, 0.5, 0.3461], ["H", 0.5, 0.8333, 0.3461], ["H", 0.5, 0.3333, 0.3461], ["H", 0.6667, 0.6667, 0.3461], ["H", 0.8333, 0.0, 0.3461], ["H", 0.6667, 0.1667, 0.3461], ["H", 0.8333, 0.5, 0.3461], ["H", 0.0, 0.8333, 0.3461], ["H", 0.0, 0.3333, 0.3461], ["Si", 0.0018, 0.4985, 0.999], ["Si", 0.159, 0.8279, 0.9994], ["Si", 0.0006, 0.0021, 0.9991], ["Si", 0.1671, 0.336, 0.0009], ["Si", 0.3303, 0.6693, 0.9976], ["Si", 0.3329, 0.1717, 0.9997], ["Si", 0.5017, 0.5059, 0.0011], ["Si", 0.6682, 0.8395, 0.0013], ["Si", 0.5022, 0.003, 0.9993], ["Si", 0.6637, 0.333, 0.9992], ["Si", 0.8278, 0.6687, 0.0002], ["Si", 0.836, 0.1717, 0.0005], ["C", 0.1654, 0.6664, 0.0139], ["C", 0.3314, 0.0006, 0.0119], ["C", 0.1666, 0.1684, 0.0138], ["C", 0.3336, 0.5041, 0.0135], ["C", 0.4983, 0.835, 0.0131], ["C", 0.5, 0.3369, 0.0141], ["C", 0.6652, 0.671, 0.015], ["C", 0.8351, 0.0042, 0.014], ["C", 0.6671, 0.1688, 0.014], ["C", 0.8326, 0.5009, 0.0121], ["C", 0.997, 0.8339, 0.014], ["C", 0.001, 0.3349, 0.0147], ["Si", 0.1665, 0.6664, 0.0554], ["Si", 0.3329, 0.9999, 0.0549], ["Si", 0.1666, 0.1667, 0.0557], ["Si", 0.3333, 0.5011, 0.0555], ["Si", 0.4992, 0.8334, 0.0553], ["Si", 0.5, 0.3339, 0.0558], ["Si", 0.6665, 0.6675, 0.0563], ["Si", 0.8339, 0.0008, 0.0558], ["Si", 0.6667, 0.167, 0.0556], ["Si", 0.8335, 0.5002, 0.0549], ["Si", 0.9995, 0.8333, 0.0556], ["Si", 0.0002, 0.3337, 0.056], ["C", 0.1667, 0.5, 0.0696], ["C", 0.3333, 0.8333, 0.0696], ["C", 0.1667, 1.0, 0.0696], ["C", 0.3333, 0.3333, 0.0696], ["C", 0.5, 0.6667, 0.0696], ["C", 0.5, 0.1667, 0.0696], ["C", 0.6667, 0.5, 0.0696], ["C", 0.8333, 0.8333, 0.0696], ["C", 0.6667, 1.0, 0.0696], ["C", 0.8333, 0.3333, 0.0696], ["C", 0.0, 0.6667, 0.0696], ["C", 0.0, 0.1667, 0.0696], ["Si", 0.1667, 0.5, 0.1115], ["Si", 0.3333, 0.8333, 0.1115], ["Si", 0.1667, 1.0, 0.1115], ["Si", 0.3333, 0.3333, 0.1115], ["Si", 0.5, 0.6667, 0.1115], ["Si", 0.5, 0.1667, 0.1115], ["Si", 0.6667, 0.5, 0.1115], ["Si", 0.8333, 0.8333, 0.1115], ["Si", 0.6667, 1.0, 0.1115], ["Si", 0.8333, 0.3333, 0.1115], ["Si", 0.0, 0.6667, 0.1115], ["Si", 0.0, 0.1667, 0.1115], ["C", 0.1667, 0.6667, 0.1255], ["C", 0.3333, 0.0, 0.1255], ["C", 0.1667, 0.1667, 0.1255], ["C", 0.3333, 0.5, 0.1255], ["C", 0.5, 0.8333, 0.1255], ["C", 0.5, 0.3333, 0.1255], ["C", 0.6667, 0.6667, 0.1255], ["C", 0.8333, 0.0, 0.1255], ["C", 0.6667, 0.1667, 0.1255], ["C", 0.8333, 0.5, 0.1255], ["C", 0.0, 0.8333, 0.1255], ["C", 0.0, 0.3333, 0.1255], ["Si", 0.1667, 0.6667, 0.1673], ["Si", 0.3333, 0.0, 0.1673], ["Si", 0.1667, 0.1667, 0.1673], ["Si", 0.3333, 0.5, 0.1673], ["Si", 0.5, 0.8333, 0.1673], ["Si", 0.5, 0.3333, 0.1673], ["Si", 0.6667, 0.6667, 0.1673], ["Si", 0.8333, 0.0, 0.1673], ["Si", 0.6667, 0.1667, 0.1673], ["Si", 0.8333, 0.5, 0.1673], ["Si", 0.0, 0.8333, 0.1673], ["Si", 0.0, 0.3333, 0.1673], ["C", 1.0, 0.5, 0.1811], ["C", 0.1667, 0.8333, 0.1811], ["C", 0.0, 0.0, 0.1811], ["C", 0.1667, 0.3333, 0.1811], ["C", 0.3333, 0.6667, 0.1811], ["C", 0.3333, 0.1667, 0.1811], ["C", 0.5, 0.5, 0.1811], ["C", 0.6667, 0.8333, 0.1811], ["C", 0.5, 1.0, 0.1811], ["C", 0.6667, 0.3333, 0.1811], ["C", 0.8333, 0.6667, 0.1811], ["C", 0.8333, 0.1667, 0.1811], ["Si", 1.0, 0.5, 0.223], ["Si", 0.1667, 0.8333, 0.223], ["Si", 0.0, 0.0, 0.223], ["Si", 0.1667, 0.3333, 0.223], ["Si", 0.3333, 0.6667, 0.223], ["Si", 0.3333, 0.1667, 0.223], ["Si", 0.5, 0.5, 0.223], ["Si", 0.6667, 0.8333, 0.223], ["Si", 0.5, 1.0, 0.223], ["Si", 0.6667, 0.3333, 0.223], ["Si", 0.8333, 0.6667, 0.223], ["Si", 0.8333, 0.1667, 0.223], ["C", 0.1667, 0.6667, 0.237], ["C", 0.3333, 0.0, 0.237], ["C", 0.1667, 0.1667, 0.237], ["C", 0.3333, 0.5, 0.237], ["C", 0.5, 0.8333, 0.237], ["C", 0.5, 0.3333, 0.237], ["C", 0.6667, 0.6667, 0.237], ["C", 0.8333, 0.0, 0.237], ["C", 0.6667, 0.1667, 0.237], ["C", 0.8333, 0.5, 0.237], ["C", 0.0, 0.8333, 0.237], ["C", 0.0, 0.3333, 0.237], ["H", 0.1667, 0.6667, 0.2606], ["H", 0.3333, 0.0, 0.2606], ["H", 0.1667, 0.1667, 0.2606], ["H", 0.3333, 0.5, 0.2606], ["H", 0.5, 0.8333, 0.2606], ["H", 0.5, 0.3333, 0.2606], ["H", 0.6667, 0.6667, 0.2606], ["H", 0.8333, 0.0, 0.2606], ["H", 0.6667, 0.1667, 0.2606], ["H", 0.8333, 0.5, 0.2606], ["H", 0.0, 0.8333, 0.2606], ["H", 0.0, 0.3333, 0.2606], ["Sc", 0.8408, 0.5187, 0.716], ["O", 0.8436, 0.6997, 0.6435], ["O", 0.2279, 0.9557, 0.7937], ["O", 0.1501, 0.8141, 0.6432], ["O", 0.2915, 0.7411, 0.893], ["Sc", 0.6457, 0.6726, 0.6745], ["O", 0.3287, 0.507, 0.8607], ["O", 0.1291, 0.8005, 0.9637], ["O", 0.4465, 0.9978, 0.7385], ["Ta", 0.9734, 0.3223, 0.6734], ["O", 0.6398, 0.3119, 0.9633], ["O", 0.7095, 0.4785, 0.7976], ["O", 0.0773, 0.3372, 0.7543], ["O", 0.3786, 0.9972, 0.8563], ["Ta", 0.3149, 0.8788, 0.8184], ["O", 0.4682, 0.2912, 0.9096], ["O", 0.6659, 0.5033, 0.6906], ["O", 0.492, 0.944, 0.8024], ["O", 0.6216, 0.8662, 0.7605], ["O", 0.6781, 0.0108, 0.7074], ["O", 0.7523, 0.7025, 0.7469], ["O", 0.839, 0.3396, 0.698], ["O", 0.5432, 0.7398, 0.703], ["Ta", 0.0023, 0.8427, 0.672], ["O", 0.0266, 0.2791, 0.8578], ["O", 0.8457, 0.1807, 0.9642], ["O", 0.4031, 0.3039, 0.8471], ["O", 0.0193, 0.5048, 0.6431], ["Ta", 0.7517, 0.6696, 0.7867], ["Sc", 0.9717, 0.8277, 0.9398], ["Ta", 0.4643, 0.8253, 0.7349], ["Ta", 0.4948, 0.165, 0.9365], ["O", 0.5195, 0.0187, 0.9627], ["Sc", 0.7896, 0.9106, 0.7315], ["O", 0.8282, 0.8473, 0.8121], ["Ta", 0.8643, 0.2585, 0.8395], ["O", 0.9612, 0.7433, 0.7873], ["O", 0.1469, 0.3261, 0.6432], ["Sc", 0.554, 0.9057, 0.6716], ["O", 0.5707, 0.6437, 0.8024], ["Sc", 0.1606, 0.6609, 0.934], ["O", 0.5073, 0.0062, 0.6419], ["Sc", 0.6604, 0.1715, 0.7267], ["O", 0.3246, 0.0008, 0.9186], ["O", 0.0266, 0.999, 0.643], ["Sc", 0.6945, 0.0314, 0.9318], ["O", 0.0114, 0.1929, 0.6919], ["Sc", 0.4111, 0.4706, 0.8238], ["O", 0.1561, 0.9977, 0.6934], ["Sc", 0.1977, 0.2636, 0.8686], ["Ta", 0.2069, 0.9175, 0.885], ["O", 0.9603, 0.5211, 0.7536], ["O", 0.7782, 0.0768, 0.825], ["O", 0.1395, 0.5028, 0.6906], ["O", 0.1576, 0.0582, 0.8809], ["Sc", 0.5145, 0.2227, 0.868], ["Ta", 0.1892, 0.6739, 0.6717], ["O", 0.013, 0.4838, 0.9632], ["Ta", 0.4266, 0.6881, 0.8825], ["O", 0.3518, 0.2896, 0.695], ["O", 0.8444, 0.1934, 0.6429], ["Sc", 0.1548, 0.5184, 0.7796], ["Ta", 0.6313, 0.6958, 0.9354], ["O", 0.2729, 0.1967, 0.7524], ["O", 0.8788, 0.1569, 0.911], ["O", 0.1714, 0.337, 0.9644], ["O", 0.6731, 0.8498, 0.9645], ["O", 0.1023, 0.8389, 0.8442], ["O", 0.468, 0.56, 0.9112], ["Ta", 0.5212, 0.33, 0.6716], ["O", 0.7911, 0.756, 0.913], ["O", 0.0943, 0.1074, 0.8105], ["O", 0.6112, 0.1413, 0.9091], ["O", 0.5136, 0.5014, 0.6444], ["O", 0.5099, 0.5205, 0.9644], ["O", 0.345, 0.192, 0.9632], ["O", 0.5273, 0.7934, 0.8502], ["O", 0.6509, 0.3316, 0.6415], ["O", 0.5826, 0.8254, 0.9122], ["Ta", 0.1233, 0.2076, 0.7711], ["O", 0.8462, 0.8292, 0.6934], ["Sc", 0.3337, 0.1078, 0.722], ["O", 0.7143, 0.2873, 0.8542], ["O", 0.0601, 0.4707, 0.9109], ["Ta", 0.0396, 0.9077, 0.8123], ["O", 0.0231, 0.6895, 0.6912], ["O", 0.3465, 0.1966, 0.6424], ["O", 0.5215, 0.1866, 0.6958], ["O", 0.6528, 0.8261, 0.6439], ["Sc", 0.3507, 0.3617, 0.936], ["Ta", 0.0184, 0.3117, 0.9328], ["O", 0.3102, 0.6753, 0.7525], ["O", 0.328, 0.6834, 0.6425], ["O", 0.1761, 0.2986, 0.9112], ["Sc", 0.635, 0.8771, 0.8108], ["O", 0.2273, 0.6828, 0.8123], ["O", 0.2429, 0.396, 0.7977], ["O", 0.7403, 0.1969, 0.7679], ["O", 0.0034, 0.9976, 0.9633], ["O", 0.9607, 0.036, 0.7553], ["O", 0.8048, 0.6768, 0.9643], ["Sc", 0.1748, 0.1862, 0.6706], ["O", 0.3202, 0.6729, 0.9617], ["Ta", 0.8029, 0.3883, 0.7763], ["O", 0.3473, 0.8123, 0.694], ["O", 0.6851, 0.3745, 0.7416], ["O", 0.9422, 0.3941, 0.8074], ["O", 0.0626, 0.7642, 0.9075]]}, "structure_after_r2scan": {"lattice_angstrom": [[9.228, 5.328, 0.0], [-9.228, 5.328, 0.0], [0.0, 0.0, 45.165]], "sites_fractional": [["Si", 0.0025, 0.4992, 0.6066], ["Si", 0.1661, 0.8302, 0.6063], ["Si", 0.0041, 0.999, 0.6065], ["Si", 0.1639, 0.3321, 0.6071], ["Si", 0.3342, 0.6685, 0.6061], ["Si", 0.3368, 0.1699, 0.6063], ["Si", 0.5018, 0.498, 0.6078], ["Si", 0.6648, 0.8309, 0.6073], ["Si", 0.5019, 0.0008, 0.6068], ["Si", 0.6658, 0.3312, 0.6058], ["Si", 0.8343, 0.669, 0.607], ["Si", 0.8341, 0.1694, 0.6067], ["C", 0.1672, 0.666, 0.5923], ["C", 0.3329, 0.9997, 0.5937], ["C", 0.1678, 0.1673, 0.593], ["C", 0.3341, 0.4994, 0.5944], ["C", 0.5011, 0.8334, 0.5926], ["C", 0.5012, 0.3343, 0.592], ["C", 0.6666, 0.6658, 0.5933], ["C", 0.8346, 0.9996, 0.5946], ["C", 0.6677, 0.1664, 0.5923], ["C", 0.8349, 0.5011, 0.594], ["C", 0.0011, 0.8326, 0.5925], ["C", 0.0004, 0.3335, 0.5923], ["Si", 0.1666, 0.6664, 0.5508], ["Si", 0.3331, 0.9998, 0.5513], ["Si", 0.1668, 0.1668, 0.5511], ["Si", 0.3336, 0.4997, 0.5516], ["Si", 0.5003, 0.8333, 0.551], ["Si", 0.5, 0.3337, 0.5508], ["Si", 0.6663, 0.6662, 0.5513], ["Si", 0.8334, 0.9998, 0.5516], ["Si", 0.6668, 0.1665, 0.5509], ["Si", 0.8337, 0.5003, 0.5514], ["Si", 0.0001, 0.8331, 0.5509], ["Si", 0.0, 0.3334, 0.5509], ["C", 0.1667, 0.5, 0.5372], ["C", 0.3333, 0.8333, 0.5372], ["C", 0.1667, 1.0, 0.5372], ["C", 0.3333, 0.3333, 0.5372], ["C", 0.5, 0.6667, 0.5372], ["C", 0.5, 0.1667, 0.5372], ["C", 0.6667, 0.5, 0.5372], ["C", 0.8333, 0.8333, 0.5372], ["C", 0.6667, 1.0, 0.5372], ["C", 0.8333, 0.3333, 0.5372], ["C", 0.0, 0.6667, 0.5372], ["C", 0.0, 0.1667, 0.5372], ["Si", 0.1667, 0.5, 0.4953], ["Si", 0.3333, 0.8333, 0.4953], ["Si", 0.1667, 1.0, 0.4953], ["Si", 0.3333, 0.3333, 0.4953], ["Si", 0.5, 0.6667, 0.4953], ["Si", 0.5, 0.1667, 0.4953], ["Si", 0.6667, 0.5, 0.4953], ["Si", 0.8333, 0.8333, 0.4953], ["Si", 0.6667, 1.0, 0.4953], ["Si", 0.8333, 0.3333, 0.4953], ["Si", 0.0, 0.6667, 0.4953], ["Si", 0.0, 0.1667, 0.4953], ["C", 0.1667, 0.6667, 0.4813], ["C", 0.3333, 0.0, 0.4813], ["C", 0.1667, 0.1667, 0.4813], ["C", 0.3333, 0.5, 0.4813], ["C", 0.5, 0.8333, 0.4813], ["C", 0.5, 0.3333, 0.4813], ["C", 0.6667, 0.6667, 0.4813], ["C", 0.8333, 0.0, 0.4813], ["C", 0.6667, 0.1667, 0.4813], ["C", 0.8333, 0.5, 0.4813], ["C", 0.0, 0.8333, 0.4813], ["C", 0.0, 0.3333, 0.4813], ["Si", 0.1667, 0.6667, 0.4395], ["Si", 0.3333, 0.0, 0.4395], ["Si", 0.1667, 0.1667, 0.4395], ["Si", 0.3333, 0.5, 0.4395], ["Si", 0.5, 0.8333, 0.4395], ["Si", 0.5, 0.3333, 0.4395], ["Si", 0.6667, 0.6667, 0.4395], ["Si", 0.8333, 0.0, 0.4395], ["Si", 0.6667, 0.1667, 0.4395], ["Si", 0.8333, 0.5, 0.4395], ["Si", 0.0, 0.8333, 0.4395], ["Si", 0.0, 0.3333, 0.4395], ["C", 1.0, 0.5, 0.4257], ["C", 0.1667, 0.8333, 0.4257], ["C", 0.0, 0.0, 0.4257], ["C", 0.1667, 0.3333, 0.4257], ["C", 0.3333, 0.6667, 0.4257], ["C", 0.3333, 0.1667, 0.4257], ["C", 0.5, 0.5, 0.4257], ["C", 0.6667, 0.8333, 0.4257], ["C", 0.5, 1.0, 0.4257], ["C", 0.6667, 0.3333, 0.4257], ["C", 0.8333, 0.6667, 0.4257], ["C", 0.8333, 0.1667, 0.4257], ["Si", 1.0, 0.5, 0.3838], ["Si", 0.1667, 0.8333, 0.3838], ["Si", 0.0, 0.0, 0.3838], ["Si", 0.1667, 0.3333, 0.3838], ["Si", 0.3333, 0.6667, 0.3838], ["Si", 0.3333, 0.1667, 0.3838], ["Si", 0.5, 0.5, 0.3838], ["Si", 0.6667, 0.8333, 0.3838], ["Si", 0.5, 1.0, 0.3838], ["Si", 0.6667, 0.3333, 0.3838], ["Si", 0.8333, 0.6667, 0.3838], ["Si", 0.8333, 0.1667, 0.3838], ["C", 0.1667, 0.6667, 0.3698], ["C", 0.3333, 0.0, 0.3698], ["C", 0.1667, 0.1667, 0.3698], ["C", 0.3333, 0.5, 0.3698], ["C", 0.5, 0.8333, 0.3698], ["C", 0.5, 0.3333, 0.3698], ["C", 0.6667, 0.6667, 0.3698], ["C", 0.8333, 0.0, 0.3698], ["C", 0.6667, 0.1667, 0.3698], ["C", 0.8333, 0.5, 0.3698], ["C", 0.0, 0.8333, 0.3698], ["C", 0.0, 0.3333, 0.3698], ["H", 0.1667, 0.6667, 0.3461], ["H", 0.3333, 0.0, 0.3461], ["H", 0.1667, 0.1667, 0.3461], ["H", 0.3333, 0.5, 0.3461], ["H", 0.5, 0.8333, 0.3461], ["H", 0.5, 0.3333, 0.3461], ["H", 0.6667, 0.6667, 0.3461], ["H", 0.8333, 0.0, 0.3461], ["H", 0.6667, 0.1667, 0.3461], ["H", 0.8333, 0.5, 0.3461], ["H", 0.0, 0.8333, 0.3461], ["H", 0.0, 0.3333, 0.3461], ["Si", 0.0006, 0.4963, 0.9992], ["Si", 0.1583, 0.8252, 0.9996], ["Si", 0.9998, 0.9994, 0.9991], ["Si", 0.1666, 0.3334, 0.001], ["Si", 0.3296, 0.6665, 0.9981], ["Si", 0.3322, 0.1683, 0.0001], ["Si", 0.5009, 0.5027, 0.0015], ["Si", 0.667, 0.8364, 0.0014], ["Si", 0.5016, 0.0001, 0.9998], ["Si", 0.6631, 0.3304, 0.9994], ["Si", 0.8273, 0.6667, 0.0004], ["Si", 0.8353, 0.1687, 0.0005], ["C", 0.1647, 0.6642, 0.014], ["C", 0.3307, 0.9978, 0.012], ["C", 0.1659, 0.166, 0.0138], ["C", 0.333, 0.5015, 0.0136], ["C", 0.4979, 0.8327, 0.0133], ["C", 0.4995, 0.3342, 0.0141], ["C", 0.6646, 0.6687, 0.015], ["C", 0.8343, 0.0015, 0.0139], ["C", 0.667, 0.1668, 0.0139], ["C", 0.8318, 0.499, 0.012], ["C", 0.9966, 0.8319, 0.014], ["C", 0.0003, 0.3325, 0.0146], ["Si", 0.1663, 0.666, 0.0554], ["Si", 0.3326, 0.9992, 0.055], ["Si", 0.1664, 0.1662, 0.0556], ["Si", 0.3331, 0.5006, 0.0555], ["Si", 0.4991, 0.8329, 0.0554], ["Si", 0.4999, 0.3334, 0.0558], ["Si", 0.6663, 0.6671, 0.0563], ["Si", 0.8338, 0.0003, 0.0557], ["Si", 0.6669, 0.1667, 0.0556], ["Si", 0.8332, 0.4998, 0.055], ["Si", 0.9993, 0.833, 0.0556], ["Si", 0.0001, 0.3332, 0.0559], ["C", 0.1667, 0.5, 0.0696], ["C", 0.3333, 0.8333, 0.0696], ["C", 0.1667, 1.0, 0.0696], ["C", 0.3333, 0.3333, 0.0696], ["C", 0.5, 0.6667, 0.0696], ["C", 0.5, 0.1667, 0.0696], ["C", 0.6667, 0.5, 0.0696], ["C", 0.8333, 0.8333, 0.0696], ["C", 0.6667, 1.0, 0.0696], ["C", 0.8333, 0.3333, 0.0696], ["C", 0.0, 0.6667, 0.0696], ["C", 0.0, 0.1667, 0.0696], ["Si", 0.1667, 0.5, 0.1115], ["Si", 0.3333, 0.8333, 0.1115], ["Si", 0.1667, 1.0, 0.1115], ["Si", 0.3333, 0.3333, 0.1115], ["Si", 0.5, 0.6667, 0.1115], ["Si", 0.5, 0.1667, 0.1115], ["Si", 0.6667, 0.5, 0.1115], ["Si", 0.8333, 0.8333, 0.1115], ["Si", 0.6667, 1.0, 0.1115], ["Si", 0.8333, 0.3333, 0.1115], ["Si", 0.0, 0.6667, 0.1115], ["Si", 0.0, 0.1667, 0.1115], ["C", 0.1667, 0.6667, 0.1255], ["C", 0.3333, 0.0, 0.1255], ["C", 0.1667, 0.1667, 0.1255], ["C", 0.3333, 0.5, 0.1255], ["C", 0.5, 0.8333, 0.1255], ["C", 0.5, 0.3333, 0.1255], ["C", 0.6667, 0.6667, 0.1255], ["C", 0.8333, 0.0, 0.1255], ["C", 0.6667, 0.1667, 0.1255], ["C", 0.8333, 0.5, 0.1255], ["C", 0.0, 0.8333, 0.1255], ["C", 0.0, 0.3333, 0.1255], ["Si", 0.1667, 0.6667, 0.1673], ["Si", 0.3333, 0.0, 0.1673], ["Si", 0.1667, 0.1667, 0.1673], ["Si", 0.3333, 0.5, 0.1673], ["Si", 0.5, 0.8333, 0.1673], ["Si", 0.5, 0.3333, 0.1673], ["Si", 0.6667, 0.6667, 0.1673], ["Si", 0.8333, 0.0, 0.1673], ["Si", 0.6667, 0.1667, 0.1673], ["Si", 0.8333, 0.5, 0.1673], ["Si", 0.0, 0.8333, 0.1673], ["Si", 0.0, 0.3333, 0.1673], ["C", 1.0, 0.5, 0.1811], ["C", 0.1667, 0.8333, 0.1811], ["C", 0.0, 0.0, 0.1811], ["C", 0.1667, 0.3333, 0.1811], ["C", 0.3333, 0.6667, 0.1811], ["C", 0.3333, 0.1667, 0.1811], ["C", 0.5, 0.5, 0.1811], ["C", 0.6667, 0.8333, 0.1811], ["C", 0.5, 1.0, 0.1811], ["C", 0.6667, 0.3333, 0.1811], ["C", 0.8333, 0.6667, 0.1811], ["C", 0.8333, 0.1667, 0.1811], ["Si", 1.0, 0.5, 0.223], ["Si", 0.1667, 0.8333, 0.223], ["Si", 0.0, 0.0, 0.223], ["Si", 0.1667, 0.3333, 0.223], ["Si", 0.3333, 0.6667, 0.223], ["Si", 0.3333, 0.1667, 0.223], ["Si", 0.5, 0.5, 0.223], ["Si", 0.6667, 0.8333, 0.223], ["Si", 0.5, 1.0, 0.223], ["Si", 0.6667, 0.3333, 0.223], ["Si", 0.8333, 0.6667, 0.223], ["Si", 0.8333, 0.1667, 0.223], ["C", 0.1667, 0.6667, 0.237], ["C", 0.3333, 0.0, 0.237], ["C", 0.1667, 0.1667, 0.237], ["C", 0.3333, 0.5, 0.237], ["C", 0.5, 0.8333, 0.237], ["C", 0.5, 0.3333, 0.237], ["C", 0.6667, 0.6667, 0.237], ["C", 0.8333, 0.0, 0.237], ["C", 0.6667, 0.1667, 0.237], ["C", 0.8333, 0.5, 0.237], ["C", 0.0, 0.8333, 0.237], ["C", 0.0, 0.3333, 0.237], ["H", 0.1667, 0.6667, 0.2606], ["H", 0.3333, 0.0, 0.2606], ["H", 0.1667, 0.1667, 0.2606], ["H", 0.3333, 0.5, 0.2606], ["H", 0.5, 0.8333, 0.2606], ["H", 0.5, 0.3333, 0.2606], ["H", 0.6667, 0.6667, 0.2606], ["H", 0.8333, 0.0, 0.2606], ["H", 0.6667, 0.1667, 0.2606], ["H", 0.8333, 0.5, 0.2606], ["H", 0.0, 0.8333, 0.2606], ["H", 0.0, 0.3333, 0.2606], ["Sc", 0.8384, 0.5104, 0.717], ["O", 0.8414, 0.6925, 0.6434], ["O", 0.2293, 0.9288, 0.794], ["O", 0.1486, 0.8075, 0.6432], ["O", 0.2894, 0.7253, 0.8924], ["Sc", 0.6457, 0.6623, 0.6739], ["O", 0.335, 0.4909, 0.8615], ["O", 0.1271, 0.7955, 0.9639], ["O", 0.4502, 0.9847, 0.7383], ["Ta", 0.9737, 0.3143, 0.6731], ["O", 0.6392, 0.3081, 0.9634], ["O", 0.7095, 0.4563, 0.7975], ["O", 0.0797, 0.3181, 0.7553], ["O", 0.3816, 0.9799, 0.8565], ["Ta", 0.3209, 0.858, 0.819], ["O", 0.4633, 0.2797, 0.9098], ["O", 0.6637, 0.4921, 0.6909], ["O", 0.4944, 0.9233, 0.8014], ["O", 0.6236, 0.8461, 0.7602], ["O", 0.6775, 0.9936, 0.7074], ["O", 0.76, 0.6827, 0.7465], ["O", 0.8403, 0.3322, 0.6977], ["O", 0.5393, 0.7242, 0.7026], ["Ta", 0.0019, 0.8342, 0.6715], ["O", 0.0316, 0.2583, 0.8577], ["O", 0.8449, 0.1747, 0.964], ["O", 0.4068, 0.2849, 0.8477], ["O", 0.0197, 0.4989, 0.6431], ["Ta", 0.7533, 0.6478, 0.7866], ["Sc", 0.9748, 0.8254, 0.9396], ["Ta", 0.4657, 0.8099, 0.7348], ["Ta", 0.4945, 0.159, 0.9373], ["O", 0.5178, 0.0134, 0.9631], ["Sc", 0.7922, 0.8951, 0.7318], ["O", 0.8313, 0.8255, 0.8117], ["Ta", 0.8686, 0.2375, 0.8396], ["O", 0.9609, 0.7158, 0.7885], ["O", 0.1463, 0.3191, 0.6434], ["Sc", 0.5496, 0.8938, 0.6713], ["O", 0.574, 0.6256, 0.8027], ["Sc", 0.1563, 0.6482, 0.9354], ["O", 0.5076, 0.9999, 0.6423], ["Sc", 0.6631, 0.1586, 0.7257], ["O", 0.3267, 0.9892, 0.9186], ["O", 0.0261, 0.9929, 0.6431], ["Sc", 0.6919, 0.0217, 0.9322], ["O", 0.0098, 0.1838, 0.6918], ["Sc", 0.416, 0.4518, 0.8246], ["O", 0.1555, 0.9878, 0.6933], ["Sc", 0.2034, 0.2458, 0.8696], ["Ta", 0.2093, 0.8995, 0.8855], ["O", 0.9617, 0.5034, 0.7531], ["O", 0.7836, 0.0587, 0.8236], ["O", 0.1411, 0.494, 0.6904], ["O", 0.1583, 0.0396, 0.8812], ["Sc", 0.5195, 0.2041, 0.869], ["Ta", 0.1866, 0.6644, 0.6717], ["O", 0.0107, 0.4804, 0.9634], ["Ta", 0.4272, 0.6751, 0.8827], ["O", 0.3519, 0.2774, 0.6954], ["O", 0.8426, 0.1874, 0.6428], ["Sc", 0.1607, 0.4993, 0.7802], ["Ta", 0.6347, 0.6892, 0.9359], ["O", 0.2758, 0.1776, 0.7527], ["O", 0.8755, 0.1422, 0.9107], ["O", 0.1714, 0.333, 0.9645], ["O", 0.6699, 0.8435, 0.9644], ["O", 0.103, 0.8178, 0.8448], ["O", 0.4701, 0.5516, 0.9118], ["Ta", 0.5207, 0.3196, 0.6715], ["O", 0.7932, 0.751, 0.9128], ["O", 0.0977, 0.0846, 0.8102], ["O", 0.6104, 0.135, 0.9095], ["O", 0.5126, 0.4934, 0.6444], ["O", 0.5103, 0.5149, 0.9647], ["O", 0.344, 0.1842, 0.9634], ["O", 0.5267, 0.7797, 0.85], ["O", 0.651, 0.3244, 0.6415], ["O", 0.5801, 0.8152, 0.9123], ["Ta", 0.1271, 0.1878, 0.7716], ["O", 0.8454, 0.8184, 0.6933], ["Sc", 0.3352, 0.0923, 0.7213], ["O", 0.7175, 0.2635, 0.8543], ["O", 0.0599, 0.4566, 0.9112], ["Ta", 0.0436, 0.8845, 0.8125], ["O", 0.0209, 0.6798, 0.691], ["O", 0.3458, 0.1902, 0.6426], ["O", 0.5226, 0.1749, 0.695], ["O", 0.6512, 0.8179, 0.6439], ["Sc", 0.3508, 0.3544, 0.9366], ["Ta", 0.0169, 0.2971, 0.9326], ["O", 0.3131, 0.6598, 0.7529], ["O", 0.3289, 0.6802, 0.6425], ["O", 0.1739, 0.2802, 0.9119], ["Sc", 0.6384, 0.8568, 0.8104], ["O", 0.2324, 0.6613, 0.8135], ["O", 0.2466, 0.3754, 0.7983], ["O", 0.7474, 0.1803, 0.7662], ["O", 0.0022, 0.9939, 0.9632], ["O", 0.9646, 0.0162, 0.7556], ["O", 0.8049, 0.6756, 0.9643], ["Sc", 0.1748, 0.1783, 0.6707], ["O", 0.3199, 0.668, 0.9621], ["Ta", 0.8078, 0.3699, 0.776], ["O", 0.344, 0.8004, 0.6944], ["O", 0.6863, 0.359, 0.7419], ["O", 0.9437, 0.3735, 0.8075], ["O", 0.0621, 0.7503, 0.9082]]}, "definitions": "The barrier for holes is the channel's valence edge less the insulator's, and that for electrons is the insulator's conduction edge less the channel's. By our own rule, the glass's valence edge passes over one filled level for every 20 anions, which in oxides usually puts it 0.2 to 0.7 eV under the highest, and with nitrogen can put it further. Its conduction edge passes over up to as many empty levels that are spread over fewer than ten atoms.", "run_times": ["r²SCAN and HSE06 on the channel's crystal (8 atoms): 8 s on 16 vCPUs (Intel Xeon).", "melt, quench and vibrations of the glass with PET-MAD, 6 runs (102 atoms): 1,487 to 1,581 s each on 4 vCPUs (AMD EPYC).", "r²SCAN relaxation of the glass in the DFT code, 6 runs (102 atoms): 207 to 460 s each on 16 vCPUs (AMD EPYC).", "levels of the glass in the DFT code, once with HSE06 and twice with dielectric-dependent PBE0, 6 runs (102 atoms): 228 to 411 s each on 16 vCPUs (AMD EPYC).", "melt and quench of the insulator on the channel with PET-MAD, 10 runs (276 atoms): 1,084 to 2,004 s each on 16 vCPUs (AMD EPYC).", "r²SCAN relaxation of the stack in the DFT code, 10 runs (372 atoms): 209 to 361 s each on 16 vCPUs (AMD EPYC)."]}